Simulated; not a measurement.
{"formula": "K2HfBr4Cl2", "space_group": "C2/m", "property": "spin–orbit splittings at the band edges", "method": {"name": "r²SCAN with spin–orbit coupling", "program": "dft", "known_error": "In our tests on 11 semiconductors with no atom heavier than tellurium, r²SCAN's split-off energies were typically 5% under the measured ones (in Carrier and Wei, arXiv:cond-mat/0403409), while its gaps are usually too narrow, and its spin splittings have had only one test against measurement (Sakano et al., arXiv:1205.3005)."}, "notes": ["The bands, and so the gap, were made self-consistent with spin–orbit coupling, with no atom moved.", "The crystal has an inversion, which with time reversal keeps every level twofold, so no band's spins are split.", "The remaining notes are on the crystal's structure and ground state.", "The gap of a halide in r²SCAN+rVV10 is typically 25 to 35% too narrow, by our tests."], "structure": {"cell": {"a": 12.376, "b": 7.379, "c": 7.495, "beta": 127.69}, "sites": [["K", "4i", 0.2481, 0, 0.7659], ["Hf", "2a", 0, 0, 0], ["Br", "8j", 0.0357, 0.249, 0.2795], ["Cl", "4i", 0.2438, 0, 0.182]], "relaxed_in": "r²SCAN+rVV10", "starting_structure": "a calculated one from the Alexandria database"}, "values": {"r²SCAN_gap_without_the_coupling_eV": 3.63, "r²SCAN_gap_with_the_coupling_eV": 3.55, "valence_top_at": "Γ", "conduction_bottom_at": "Γ", "valence_spin_splitting_meV": 0, "valence_spin_splitting_coefficient_α_eV_Å": 0, "conduction_split_off_energy_eV": 0.3, "conduction_spin_splitting_meV": 0, "conduction_spin_splitting_coefficient_α_eV_Å": 0}, "ground_state": {"method": "r²SCAN+rVV10", "program": "dft", "energy_above_hull_meV_per_atom": 6, "magnetic_order": "none"}, "notes_on_the_results": {"notes": ["Without the coupling, the conduction edge at Γ has three levels within 240 meV. With it, the second pair of levels there lies 182 meV higher than the first, and the third 433 meV higher. That fits one threefold level which the crystal field has split, with a split-off energy of 298 meV, though the levels' orbitals weren't examined.", "Without the coupling, the valence edge isn't a threefold level that lies clear of the other bands, so it gets no split-off energy."]}, "run_times": {"this_property": ["r²SCAN single point, 2 runs (9 atoms): 12 s (36 k-points) and 12 s (144 k-points) on 4 vCPUs (Intel Xeon).", "r²SCAN single point with band energies, 2 runs (9 atoms, 36 k-points): 16 s (bands at 5 k-points) and 26 s (bands at 77 k-points) on 4 vCPUs (Intel Xeon).", "r²SCAN+SOC single point with band energies (9 atoms, 36 k-points, with a search for the band edges over many further k-points): 19 s on 16 vCPUs (Intel Xeon).", "Together these used 9.5 vCPU-minutes."]}}